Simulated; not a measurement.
{"formula": "CaSn2Sb2", "space_group": "Cmcm", "property": "Mössbauer parameters", "of": {"nucleus": "121Sb"}, "method": {"name": "r²SCAN+rVV10", "program": "dft", "known_error": "In our tests its isomer shifts missed 16 measured ones by 0.5 mm/s on average, and its quadrupole couplings missed 83 measured ones of various elements, three of them Sb's, by 10% in the median."}, "notes": ["The parameters are for atoms at rest. Velocities are for the γ ray of 37.13 keV. The coupling is eQVzz, for the ground level's tabulated quadrupole moment Q of −543 mb (Stone, IAEA, INDC(NDS)-0833, 2021). A site's number counts its element's sites in the structure's order.", "The isomer shift is against InSb, from the density at the nucleus by a straight line that is fitted to the measured shifts of 16 sites. In our tests that line put InSb itself at +0.47 mm/s, and not at zero. How well it ranks similar crystals hasn't been tested.", "Spin–orbit coupling is left out, which can move the gradients at and beside Sn and Sb. In our tests it moved some heavy elements' by next to nothing, and Bi's in Bi₂Se₃ by over half."], "values": {"sites": {"Sb1": {"isomer_shift_mm_per_s": -1.22, "quadrupole_coupling_mm_per_s": -7.83, "Vzz_1e21_V_per_m2": 17.9, "asymmetry": 0.01, "Vzz_axis": "along b"}, "Sb2": {"isomer_shift_mm_per_s": -1.68, "quadrupole_coupling_mm_per_s": 15.89, "Vzz_1e21_V_per_m2": -36.2, "asymmetry": 0.07, "Vzz_axis": "along b"}}, "mean_isomer_shift_mm_per_s": -1.45}, "structure": {"cell": {"a": 4.411, "b": 28.065, "c": 4.534}, "sites": [["Ca", "4c", 0, 0.1625, 0.25], ["Sn", "4c", 0, 0.5517, 0.25], ["Sn", "4c", 0, 0.9482, 0.25], ["Sb", "4c", 0, 0.3693, 0.25], ["Sb", "4c", 0, 0.7508, 0.25]], "relaxed_in": "r²SCAN+rVV10", "starting_structure": "a calculated one from the Alexandria database"}, "ground_state": {"method": "r²SCAN+rVV10", "program": "dft", "energy_above_hull_meV_per_atom": 135, "magnetic_order": "none"}, "notes_on_the_results": {"notes": ["By Löwdin's projections, Sb1's valence shell holds 1.68 s and 3.50 p electrons, of which the p orbital along the axis of Vzz holds 1.03 electrons, and the two across it 1.24 each on average; Sb2's valence shell holds 1.72 s and 3.45 p electrons, of which the p orbital along the axis of Vzz holds 1.42 electrons, and the two across it 1.01 each on average. These counts move charge from anions to cations, so they compare only between sites with like neighbours, and to about 0.03 electron. In our tests such counts followed large changes of a gradient, but not always those of about 10%. In a few test crystals an s electron was worth about −19 mm/s of shift, and a p electron +1.", "The remaining notes are on the crystal's structure and ground state.", "The crystal lies 135 meV per atom above another structure of this formula, one from Alexandria in space group R-3m."]}, "run_times": {"this_property": ["r²SCAN+rVV10 single point with electric field gradients, 2 runs (10 atoms): 12 s (630 k-points) and 17 s (1,440 k-points) on 16 vCPUs (AMD EPYC).", "r²SCAN+rVV10 single point (10 atoms, 324 k-points): 77 s on 16 vCPUs (Intel Xeon).", "Together these used 28 vCPU-minutes."]}}